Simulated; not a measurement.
{"material": "amorphous In₃₈Zn₃₈Al₂₄ oxide", "family": "amorphous oxide semiconductors", "design": {"base": "Zn", "second": "Al", "second_percent": 24, "third": "In", "third_percent": 38, "fourth": null, "fourth_percent": 0}, "nominal_atomic_percent": {"Al": 10.39, "In": 16.45, "O": 56.71, "Zn": 16.45}, "method": "One cell of this glass, which learned potentials quenched from the melt and DFT then relaxed. One cell's values scatter about the glass's. Springs kept the hot anions from pairing. So fast a quench leaves more disorder than a real glass has, and the composition may really crystallise or unmix. VASP then calculated the cells in r²SCAN+rVV10 at one k-point, without spin. A cell counts as relaxed if no force is over 0.15 eV/Å. A learned potential proposes how the ions follow a strain or a field, and directions in which it slides are pinned. That can leave one cell's modulus a fifth too high. The moduli are Voigt's averages, an upper bound. Neighbours are counted within 1.32 times the cation's usual distance to its three nearest anions, and their means are over the cations. The mean bond length averages each kind of bond's median. The formation energy is from the elements' crystals and molecules, whose runs had their own cutoff and k-meshes, with no correction. The electrons' responses are plain r²SCAN's. ε∞ is from our DFT code, by perturbation theory on a 3×3×3 mesh, with the cells as VASP had relaxed them. The ions' part of κ is VASP's, with Born charges from a finite field at one k-point. The spectrum is VASP's, of independent electrons on a 3×3×3 mesh, with the empty bands raised by HSE06's shift. Tauc's line is fitted where α is 30,000 to 200,000 per cm, and no gap is given where it ends well below the cells' lowest transitions. The index is at 633 nm, from our DFT code's ε∞, with that spectrum's dispersion.", "check_against_measurements": {"summary": "Against measurements on dense films and bulk glasses of oxides and oxynitrides, this method's mean error, and its root-mean-square error in a change, were: density 1% low and 5% (45 cases); Young's modulus 18% low and 21% (29 cases); index 1% high and 3% (34 cases); dielectric constant κ 3% low and 37% (76 cases); Tauc gap 13% low and 23% (31 cases, and 1 with no value). Over amorphous materials of all sorts, they were 1% high and 2% for 50 bond lengths, and 1% high and 13% for 53 coordination numbers. No formation energy or thermal conductivity was compared. Those cases had ε∞ from VASP's finite field at one k-point, so the index and κ with our DFT code's ε∞ haven't been compared with measurements.", "properties": {"density": {"bar": "met", "least_change_taken_as_resolved": "12%"}, "Young's modulus": {"bar": "missed, with an error in a change of 21% (23% among films), against a bar of 11% and 64% for predicting no change", "least_change_taken_as_resolved": "26%"}, "refractive index": {"bar": "missed, with an error in a change of 4.1% among films, against a bar of 3.5% and 19% for predicting no change", "least_change_taken_as_resolved": "7%"}, "dielectric constant κ": {"bar": "missed, with an error in a change of 37% (45% among films), against a bar of 15% and 90% for predicting no change", "least_change_taken_as_resolved": "57%"}, "mean bond length": {"bar": "missed, with an error in a change of 2.7% among films, against a bar of 2% and 22% for predicting no change", "least_change_taken_as_resolved": "4%"}, "mean coordination number": {"bar": "missed, with an error in a change of 13% (15% among films), against a bar of 10% and 69% for predicting no change", "least_change_taken_as_resolved": "17%"}}}, "atoms_in_the_cell": {"Al": 10, "In": 16, "O": 55, "Zn": 16}, "density_g_per_cm3": 5.493, "youngs_modulus_gpa": 107.599, "mean_coordination": 4.69, "mean_bond_length_angstrom": 2.023, "formation_energy_ev_per_atom": -2.058, "static_dielectric_constant": 12.328, "refractive_index": 2.006, "bulk_modulus_gpa": 112.264, "shear_modulus_gpa": 40.141, "electronic_dielectric_constant": 3.853, "hse06_gap_between_levels_at_gamma_ev": 2.707, "failures": [], "structure_from_the_learned_potential": {"cubic_cell_side_angstrom": 10.7, "positions_angstrom": {"Al": [[5.334, 10.171, 3.507], [7.901, 10.651, 8.791], [7.36, 6.703, 7.161], [5.382, 8.416, 1.651], [9.114, 10.133, 1.035], [3.259, 2.007, 4.147], [0.059, 7.6, 0.812], [4.118, 2.143, 7.075], [3.391, 9.79, 7.491], [4.524, 6.082, 0.19]], "In": [[0.548, 5.941, 3.831], [0.191, 10.067, 3.347], [10.582, 0.315, 6.591], [1.293, 1.703, 1.195], [4.158, 6.802, 5.849], [2.705, 7.755, 2.73], [8.826, 3.708, 1.597], [8.476, 4.772, 4.541], [3.892, 2.441, 10.284], [7.525, 2.971, 7.164], [2.014, 6.824, 8.74], [6.271, 9.939, 6.56], [8.148, 1.145, 3.932], [8.254, 8.374, 4.185], [9.886, 8.318, 8.894], [1.664, 3.724, 7.156]], "O": [[0.979, 8.306, 10.128], [2.235, 7.198, 4.828], [10.066, 4.147, 3.215], [8.492, 6.832, 8.567], [8.157, 5.158, 6.593], [0.416, 7.323, 7.448], [10.163, 9.311, 5.23], [3.434, 8.652, 8.812], [8.137, 0.179, 10.499], [7.024, 7.682, 2.43], [2.876, 2.405, 5.837], [5.809, 7.425, 0.082], [2.015, 5.644, 2.469], [9.185, 8.403, 0.395], [4.373, 3.189, 3.556], [7.994, 1.833, 2.021], [1.847, 9.995, 6.636], [4.722, 8.497, 3.435], [2.852, 5.987, 10.352], [5.656, 6.587, 7.676], [5.449, 3.313, 6.845], [3.662, 8.392, 1.011], [5.884, 2.092, 10.321], [9.438, 6.65, 4.559], [7.359, 8.085, 6.051], [10.52, 3.016, 0.378], [4.317, 8.895, 6.214], [5.109, 4.701, 9.937], [3.022, 5.611, 7.246], [2.172, 9.759, 3.333], [8.376, 3.429, 8.963], [4.456, 0.478, 7.441], [6.785, 10.339, 4.548], [1.735, 1.993, 3.274], [0.345, 4.778, 8.519], [10.531, 5.947, 0.36], [0.476, 4.504, 5.555], [3.272, 2.982, 8.382], [5.779, 10.197, 1.804], [9.545, 10.186, 8.237], [7.945, 5.104, 0.296], [0.052, 0.018, 1.304], [7.487, 0.904, 7.356], [4.257, 0.575, 4.309], [0.464, 7.873, 2.475], [5.581, 5.699, 4.915], [7.571, 2.842, 5.073], [6.695, 9.392, 8.539], [10.123, 1.196, 4.667], [2.645, 3.393, 0.922], [7.262, 4.547, 2.937], [8.789, 9.929, 2.806], [0.25, 2.109, 7.553], [2.667, 0.733, 10.622], [4.612, 5.914, 1.912]], "Zn": [[4.655, 4.818, 8.069], [6.098, 6.065, 3.089], [1.42, 4.9, 0.583], [3.057, 9.851, 4.946], [6.646, 0.94, 0.891], [0.362, 2.877, 4.323], [10.278, 2.777, 9.193], [5.396, 8.078, 8.997], [5.738, 3.752, 4.73], [10.126, 5.621, 6.942], [9.348, 5.277, 9.585], [2.647, 9.527, 10.556], [3.51, 4.41, 2.441], [7.708, 6.98, 0.7], [0.936, 8.237, 5.834], [6.783, 3.79, 10.126]]}}, "structure_relaxed_by_dft": {"cubic_cell_side_angstrom": 10.683, "positions_angstrom": {"Al": [[5.339, 10.149, 3.506], [7.894, 10.649, 8.777], [7.344, 6.688, 7.16], [5.372, 8.401, 1.645], [9.102, 10.122, 1.034], [3.262, 1.992, 4.129], [0.052, 7.588, 0.82], [4.113, 2.144, 7.053], [3.379, 9.777, 7.495], [4.509, 6.066, 0.195]], "In": [[0.54, 5.939, 3.83], [0.203, 10.062, 3.347], [10.562, 0.32, 6.585], [1.295, 1.695, 1.183], [4.162, 6.79, 5.846], [2.707, 7.729, 2.725], [8.81, 3.709, 1.589], [8.454, 4.766, 4.533], [3.887, 2.44, 10.251], [7.515, 2.972, 7.146], [1.992, 6.794, 8.727], [6.254, 9.926, 6.554], [8.144, 1.138, 3.925], [8.241, 8.368, 4.181], [9.861, 8.31, 8.883], [1.661, 3.73, 7.137]], "O": [[0.971, 8.281, 10.115], [2.235, 7.184, 4.825], [10.045, 4.147, 3.207], [8.472, 6.82, 8.566], [8.144, 5.147, 6.59], [0.4, 7.32, 7.436], [10.14, 9.301, 5.225], [3.419, 8.624, 8.801], [8.133, 0.191, 10.484], [7.019, 7.675, 2.423], [2.88, 2.425, 5.808], [5.792, 7.404, 0.086], [2.003, 5.625, 2.472], [9.165, 8.394, 0.396], [4.387, 3.147, 3.501], [7.99, 1.835, 2.016], [1.841, 9.984, 6.632], [4.724, 8.477, 3.437], [2.837, 5.984, 10.35], [5.642, 6.571, 7.67], [5.446, 3.306, 6.832], [3.654, 8.393, 1.014], [5.876, 2.07, 10.276], [9.412, 6.64, 4.562], [7.345, 8.069, 6.05], [10.507, 3.015, 0.382], [4.307, 8.878, 6.22], [5.082, 4.675, 9.934], [3.013, 5.603, 7.233], [2.181, 9.739, 3.314], [8.374, 3.423, 8.946], [4.451, 0.481, 7.434], [6.787, 10.312, 4.545], [1.736, 1.971, 3.261], [0.368, 4.795, 8.515], [10.492, 5.932, 0.381], [0.47, 4.506, 5.546], [3.257, 2.978, 8.356], [5.78, 10.179, 1.805], [9.54, 10.182, 8.235], [7.918, 5.096, 0.301], [0.064, 0.016, 1.295], [7.494, 0.904, 7.328], [4.265, 0.566, 4.319], [0.45, 7.858, 2.487], [5.567, 5.673, 4.905], [7.576, 2.831, 5.061], [6.687, 9.386, 8.537], [10.118, 1.196, 4.658], [2.641, 3.376, 0.914], [7.229, 4.523, 2.936], [8.78, 9.919, 2.8], [0.254, 2.115, 7.534], [2.657, 0.733, 10.573], [4.582, 5.928, 1.924]], "Zn": [[4.65, 4.802, 8.053], [6.091, 6.07, 3.085], [1.404, 4.879, 0.587], [3.05, 9.817, 4.939], [6.635, 0.946, 0.892], [0.37, 2.878, 4.315], [10.265, 2.775, 9.179], [5.382, 8.074, 8.99], [5.753, 3.732, 4.67], [10.1, 5.629, 6.93], [9.323, 5.259, 9.567], [2.627, 9.507, 10.534], [3.499, 4.396, 2.436], [7.698, 6.977, 0.684], [0.936, 8.227, 5.83], [6.77, 3.779, 10.111]]}}, "run_times": ["r²SCAN response to a field in our DFT code, 4 runs (97 atoms): 23 to 30 s each on one H100."]}